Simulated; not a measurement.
{"material": "amorphous SiO₂/largely crystalline HfO₂ with an oxide layer of 50% Ba and 50% W", "family": "dipole layers between amorphous silica and largely crystalline hafnia", "design": {"dopant": "Ba", "codopant": "W", "share": 50}, "added_cations_1e14_per_cm2": {"Ba": 3.63, "W": 3.63}, "method": "Learned potentials made this structure. NEP89 quenched the two films, and PET-MAD relaxed them, and then, with every mass set to 25 u, melted the middle of the stack at 5000 K, held it at 3200 K for 4.5 ps, cooled it to 1400 K in 9 ps and then to 100 K, and relaxed it. r²SCAN at 500 eV (PAW, Γ point, dipole correction) then relaxed it for up to 12 steps, towards 0.12 eV/Å. Atoms tagged 0 stayed where the potentials put them, and those tagged 2 moved as one body. The undoped stacks' and crystalline oxides' values were calculated beforehand in the DFT code, with the same PAW files. A threshold shift is the vacuum step of a blank, which is the same stack with a layer of HfO₂, less this stack's.", "check_against_measurements": "This method missed its check: for six elements, differences between mean shifts were 0.32 V off, where 0.25 was allowed and predicting no change gives 0.44. That supports a large change's direction, and not its size. The other quantities are unchecked. No measured shift was compared for Ba. No measured shift was compared for W.", "limits": "There is no silicon channel, gate metal or fixed charge, and the layer was put at the interface by hand. The potentials have no explicit long-range electrostatics. PET-MAD's energies favour large dipoles more than r²SCAN's do, so it probably exaggerates differences between layers. The slab's free faces can set its gap. The melt's height is fixed by an assumed volume for each oxide, which the added thickness mostly repeats.", "note": "This is one small glass. Its step scatters from glass to glass by 0.6 to 1.2 V, depending on the layer, so only the mean of many is a prediction. A state's shares are as the DFT code divides it among the atoms, and another division would give other shares.", "zero_of_the_shifts": "The blank only adds HfO₂ to HfO₂, which should shift nothing, yet its vacuum step lies 0.26 ± 0.05 V from that of the stack with no layer, for an unknown cause. So the zero of these shifts is unsure by about that much, and those from the blank were mostly more negative than the measured ones.", "threshold_shift_of_all_cells_V": {"mean": -0.804, "standard_error": 0.086, "cells": 128, "mean_from_the_stack_with_no_layer": -0.54}, "r2SCAN": {"vacuum_step_hafnia_less_silica_eV": -1.815, "slab_gap_eV": 3.174, "highest_filled_state_shares": {"Si": 0.04, "O": 0.94, "Hf": 0.0, "W": 0.0, "Ba": 0.02}, "lowest_empty_state_shares": {"Si": 0.01, "O": 0.38, "Hf": 0.05, "W": 0.55, "Ba": 0.01}, "threshold_shift_V": 0.443, "largest_force_left_eV_per_angstrom": 0.28, "dopants": {"Ba": {"effective_coordination_number": 5.63, "oxygen_bond_angstrom": 2.728, "share_of_its_oxygens_on_Si": 0.36, "share_of_its_oxygens_on_Hf": 0.36}, "W": {"effective_coordination_number": 4.04, "oxygen_bond_angstrom": 1.799, "share_of_its_oxygens_on_Si": 0.06, "share_of_its_oxygens_on_Hf": 0.47}}, "Si_O_Si_bridges": 47, "oxygens_on_one_Si": 3, "O_O_bonds": 0}, "structure_from_the_learned_potentials": {"cell_angstrom": [10.5, 10.5, 30.0], "elements": "Si Si Si O Si O Si O O O O Si Si Si Si O O Si O Si Si O O Si O Si O O Si O O Si O Si O Si Si O Si Si Si O O O O O O O O Si O O O O Si O O O O O O O O O O O O O O O O O O Hf Hf O O O O O O O O O Hf O O O O O O O O Hf O O O Hf O Hf O O Hf O Hf Hf Hf O O O Hf O O Hf Hf O O Hf O O Hf Hf O O O Hf Hf O O Hf Hf O Hf O O O O Hf Hf O O Hf O O W W W O O O O O O Ba O O O O W O Ba O Ba O Ba O O O", "tags": "101111000111011101011101101001101000010001110000010101001001000001010111211112112111222122212111221211221122222222112222112121111211212112121221111111111111111111111111", "positions_angstrom": [[3.691, 5.856, 11.064], [4.583, 10.281, 6.116], [5.792, 7.663, 11.138], [0.872, 0.711, 11.153], [10.195, 8.754, 11.975], [8.208, 3.827, 10.096], [7.96, 3.932, 8.502], [3.571, 0.845, 5.358], [2.392, 4.998, 7.62], [2.619, 3.552, 9.992], [5.877, 6.998, 9.634], [8.404, 6.415, 11.777], [2.43, 1.911, 5.875], [2.523, 1.234, 11.449], [4.218, 3.184, 10.289], [2.949, 0.779, 9.879], [4.439, 0.126, 7.719], [1.741, 3.893, 11.32], [9.932, 1.533, 7.374], [9.2, 3.744, 11.353], [9.79, 0.884, 11.194], [4.408, 7.066, 11.817], [4.771, 2.489, 8.897], [1.845, 9.974, 13.764], [3.12, 6.461, 9.693], [3.667, 1.329, 8.52], [5.946, 9.214, 11.291], [2.744, 3.464, 5.447], [8.448, 7.494, 6.673], [9.435, 7.424, 12.565], [1.0, 0.366, 14.755], [3.612, 7.319, 6.403], [2.418, 5.255, 11.947], [7.721, 10.218, 5.934], [0.664, 5.128, 5.754], [2.115, 6.365, 8.452], [6.062, 6.389, 8.142], [9.192, 2.231, 11.941], [2.249, 4.91, 5.995], [8.604, 1.15, 8.228], [9.87, 1.815, 5.77], [4.205, 2.089, 11.5], [10.464, 8.479, 10.397], [8.788, 6.511, 10.202], [9.361, 3.34, 5.433], [0.924, 1.578, 5.306], [7.606, 2.42, 8.043], [9.434, 7.773, 7.951], [8.337, 8.736, 5.632], [9.948, 7.303, 9.385], [4.711, 6.505, 7.281], [4.776, 4.637, 10.752], [7.852, 10.403, 7.547], [9.266, 10.097, 12.096], [9.651, 4.77, 6.177], [9.295, 4.494, 7.749], [0.654, 6.306, 9.092], [6.132, 10.405, 5.589], [3.072, 6.178, 5.347], [8.738, 4.928, 12.391], [4.128, 8.732, 5.817], [7.008, 7.414, 7.367], [8.808, 6.131, 5.842], [6.715, 4.896, 8.131], [2.352, 7.602, 7.413], [2.891, 0.181, 12.715], [8.712, 0.802, 5.191], [1.894, 2.604, 12.251], [2.51, 1.845, 7.502], [9.04, 0.854, 9.754], [6.918, 6.848, 12.031], [0.203, 4.162, 10.945], [8.657, 1.683, 24.736], [3.235, 6.922, 20.623], [8.322, 10.368, 20.593], [3.935, 3.288, 15.844], [1.971, 1.684, 20.988], [8.626, 3.434, 22.781], [6.941, 9.642, 15.101], [10.314, 3.488, 15.19], [0.972, 8.669, 24.809], [7.227, 8.486, 20.48], [9.785, 5.155, 21.09], [2.015, 5.246, 20.88], [4.781, 5.172, 23.265], [8.66, 8.676, 24.745], [8.624, 10.423, 22.789], [0.992, 8.755, 17.136], [5.901, 3.425, 22.969], [3.411, 1.676, 24.748], [8.63, 6.934, 22.78], [4.514, 1.664, 21.132], [0.656, 6.928, 22.98], [3.066, 3.447, 20.689], [9.783, 8.736, 21.132], [5.796, 6.991, 14.973], [3.412, 8.667, 24.736], [7.37, 6.925, 24.362], [9.735, 1.666, 21.114], [10.037, 5.18, 23.267], [7.276, 5.412, 20.422], [5.612, 1.753, 17.264], [7.365, 3.429, 24.362], [3.378, 6.905, 22.788], [8.513, 6.962, 20.713], [3.107, 10.455, 20.695], [10.037, 8.675, 23.278], [3.371, 10.428, 22.791], [3.372, 3.416, 22.782], [3.41, 5.163, 24.742], [10.037, 1.677, 23.274], [0.97, 1.678, 24.804], [0.967, 5.177, 24.8], [7.368, 10.427, 24.37], [5.607, 8.833, 19.164], [8.67, 7.446, 15.518], [0.649, 3.427, 22.983], [2.122, 10.423, 24.379], [6.221, 8.673, 24.793], [0.65, 10.424, 22.996], [8.32, 3.419, 20.648], [5.64, 4.974, 19.24], [6.216, 5.176, 24.791], [1.716, 0.016, 19.113], [8.657, 5.184, 24.732], [0.561, 5.255, 19.403], [5.775, 1.652, 19.47], [4.788, 6.867, 19.247], [6.912, 10.485, 19.068], [2.12, 6.919, 24.372], [0.599, 8.693, 19.421], [4.524, 8.739, 21.047], [4.78, 1.677, 23.271], [0.311, 1.839, 17.359], [6.218, 1.682, 24.794], [9.64, 3.383, 19.132], [3.935, 8.597, 17.421], [4.788, 8.671, 23.269], [0.503, 1.676, 19.54], [5.896, 10.426, 22.985], [9.701, 10.372, 19.1], [2.121, 3.423, 24.37], [5.902, 6.921, 22.971], [4.384, 0.033, 19.112], [5.65, 3.251, 16.232], [2.546, 8.146, 16.441], [9.869, 3.374, 16.89], [6.898, 3.328, 19.226], [0.981, 8.822, 12.964], [1.632, 3.425, 19.171], [1.843, 6.941, 19.021], [4.527, 5.097, 21.094], [4.36, 3.359, 19.135], [2.883, 1.203, 16.816], [9.796, 7.023, 19.193], [6.391, 2.905, 14.683], [8.171, 2.965, 16.784], [2.393, 6.474, 16.0], [6.971, 7.966, 15.765], [6.701, 8.088, 17.568], [0.157, 5.939, 14.6], [7.259, 1.618, 20.949], [5.942, 0.528, 12.864], [10.447, 5.066, 17.336], [9.364, 10.412, 16.172], [2.806, 9.081, 14.861], [5.94, 4.816, 17.178], [2.006, 8.666, 20.868]]}, "structure_after_r2SCAN": {"cell_angstrom": [10.5, 10.5, 30.0], "elements": "Si Si Si O Si O Si O O O O Si Si Si Si O O Si O Si Si O O Si O Si O O Si O O Si O Si O Si Si O Si Si Si O O O O O O O O Si O O O O Si O O O O O O O O O O O O O O O O O O Hf Hf O O O O O O O O O Hf O O O O O O O O Hf O O O Hf O Hf O O Hf O Hf Hf Hf O O O Hf O O Hf Hf O O Hf O O Hf Hf O O O Hf Hf O O Hf Hf O Hf O O O O Hf Hf O O Hf O O W W W O O O O O O Ba O O O O W O Ba O Ba O Ba O O O", "tags": "101111000111011101011101101001101000010001110000010101001001000001010111211112112111222122212111221211221122222222112222112121111211212112121221111111111111111111111111", "positions_angstrom": [[3.704, 5.868, 11.062], [4.583, 10.281, 6.116], [5.791, 7.665, 11.113], [0.905, 0.764, 11.122], [10.208, 8.793, 11.88], [8.231, 3.822, 10.093], [7.96, 3.932, 8.502], [3.571, 0.845, 5.358], [2.392, 4.998, 7.62], [2.632, 3.55, 10.0], [5.866, 6.956, 9.634], [8.394, 6.441, 11.75], [2.43, 1.911, 5.875], [2.586, 1.23, 11.43], [4.234, 3.196, 10.284], [2.976, 0.76, 9.866], [4.439, 0.126, 7.719], [1.772, 3.872, 11.339], [9.932, 1.533, 7.374], [9.212, 3.767, 11.363], [9.832, 0.932, 11.176], [4.401, 7.097, 11.8], [4.771, 2.489, 8.897], [1.937, 9.899, 13.638], [3.118, 6.452, 9.692], [3.667, 1.329, 8.52], [5.995, 9.215, 11.149], [2.744, 3.464, 5.447], [8.448, 7.494, 6.673], [9.435, 7.486, 12.462], [1.062, 0.386, 14.506], [3.612, 7.319, 6.403], [2.43, 5.259, 11.953], [7.721, 10.218, 5.934], [0.664, 5.128, 5.754], [2.115, 6.365, 8.452], [6.062, 6.389, 8.142], [9.19, 2.246, 11.946], [2.249, 4.91, 5.995], [8.604, 1.15, 8.228], [9.87, 1.815, 5.77], [4.252, 2.083, 11.47], [10.453, 8.53, 10.306], [8.778, 6.511, 10.173], [9.361, 3.34, 5.433], [0.924, 1.578, 5.306], [7.606, 2.42, 8.043], [9.434, 7.773, 7.951], [8.337, 8.736, 5.632], [9.946, 7.294, 9.368], [4.711, 6.505, 7.281], [4.782, 4.643, 10.764], [7.852, 10.403, 7.547], [9.305, 10.141, 12.069], [9.651, 4.77, 6.177], [9.295, 4.494, 7.749], [0.66, 6.299, 9.104], [6.132, 10.405, 5.589], [3.072, 6.178, 5.347], [8.748, 4.967, 12.363], [4.128, 8.732, 5.817], [7.008, 7.414, 7.367], [8.808, 6.131, 5.842], [6.715, 4.896, 8.131], [2.352, 7.602, 7.413], [2.98, 0.117, 12.604], [8.712, 0.802, 5.191], [1.978, 2.591, 12.268], [2.51, 1.845, 7.502], [9.04, 0.873, 9.757], [6.909, 6.863, 12.024], [0.233, 4.141, 10.981], [8.862, 1.909, 24.177], [3.511, 7.155, 20.064], [8.515, 10.582, 20.059], [4.176, 3.444, 15.283], [2.187, 1.906, 20.434], [8.832, 3.66, 22.222], [7.246, 9.579, 14.592], [10.527, 3.651, 14.634], [1.177, 8.895, 24.25], [7.455, 8.703, 19.943], [10.002, 5.352, 20.545], [2.231, 5.53, 20.21], [4.986, 5.397, 22.707], [8.865, 8.902, 24.186], [8.829, 10.648, 22.23], [1.019, 8.828, 16.716], [6.106, 3.651, 22.41], [3.616, 1.902, 24.189], [8.835, 7.159, 22.221], [4.722, 1.905, 20.58], [0.862, 7.154, 22.421], [3.3, 3.671, 20.118], [9.982, 8.959, 20.588], [5.725, 7.127, 14.674], [3.617, 8.892, 24.177], [7.576, 7.15, 23.803], [9.946, 1.91, 20.556], [10.242, 5.406, 22.708], [7.514, 5.63, 19.857], [5.864, 1.932, 16.709], [7.57, 3.655, 23.803], [3.583, 7.131, 22.229], [8.733, 7.182, 20.166], [3.326, 10.677, 20.134], [10.242, 8.9, 22.72], [3.576, 10.654, 22.232], [3.577, 3.642, 22.223], [3.615, 5.388, 24.183], [10.242, 1.903, 22.715], [1.175, 1.903, 24.245], [1.172, 5.403, 24.241], [7.573, 10.652, 23.811], [5.826, 9.056, 18.592], [8.649, 7.089, 15.036], [0.854, 3.653, 22.424], [2.327, 10.649, 23.82], [6.426, 8.898, 24.234], [0.855, 10.65, 22.437], [8.539, 3.639, 20.101], [5.884, 5.18, 18.659], [6.421, 5.402, 24.232], [1.935, 0.239, 18.557], [8.862, 5.41, 24.174], [0.73, 5.404, 18.827], [5.997, 1.868, 18.912], [5.074, 7.067, 18.748], [7.146, 10.698, 18.506], [2.325, 7.145, 23.814], [0.782, 8.949, 18.879], [4.743, 8.968, 20.492], [4.985, 1.902, 22.712], [0.484, 2.044, 16.835], [6.423, 1.908, 24.236], [9.879, 3.648, 18.586], [4.186, 8.781, 17.057], [4.993, 8.896, 22.71], [0.731, 1.9, 18.992], [6.101, 10.652, 22.426], [9.915, 10.594, 18.585], [2.326, 3.649, 23.811], [6.108, 7.147, 22.412], [4.61, 0.286, 18.579], [5.887, 3.432, 15.678], [2.692, 8.066, 16.392], [10.063, 3.569, 16.322], [7.138, 3.538, 18.677], [1.036, 8.782, 12.816], [1.872, 3.621, 18.61], [2.238, 7.251, 18.276], [4.733, 5.31, 20.545], [4.594, 3.58, 18.58], [3.059, 1.311, 16.204], [10.102, 7.206, 18.693], [6.626, 3.055, 14.137], [8.36, 3.191, 16.248], [2.713, 6.481, 15.678], [7.11, 7.925, 15.309], [6.999, 8.227, 17.124], [0.56, 6.119, 14.17], [7.465, 1.831, 20.403], [6.278, 0.64, 12.528], [10.697, 5.249, 16.772], [9.43, 10.55, 15.85], [2.83, 9.045, 14.746], [6.161, 5.01, 16.628], [2.228, 8.855, 20.285]]}, "run_times": ["melt and quench of 2 cells with the learned potential PET-MAD, 64 runs (168 atoms): 2,217 to 6,016 s each on 4 vCPUs (AMD EPYC, Intel Xeon).", "r²SCAN relaxation, 128 runs (168 atoms): 144 to 1,282 s each on 16 vCPUs (AMD EPYC, Intel Xeon).", "HSE06 single point, 4 runs (168 atoms): 447 to 1,241 s each on 16 vCPUs (AMD EPYC, Intel Xeon)."]}